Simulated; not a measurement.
{"material": "amorphous Al₆₃Y₂₀Zr₁₇ oxide", "family": "amorphous high-κ oxides", "design": {"base": "Al", "second": "Y", "second_percent": 20, "third": "Zr", "third_percent": 17, "fourth": null, "fourth_percent": 0, "nitrogen": 0}, "nominal_atomic_percent": {"Al": 24.37, "O": 61.32, "Y": 7.74, "Zr": 6.58}, "method": "The learned potential PET-MAD-S 1.6 cooled 6 melts of about 100 atoms (starting temperature 3200 to 3600 K) at 71 to 79 K/ps, with its pressure corrected to DFT's, to 45% of their starting temperature, and then to 300 K in a few ps. r²SCAN+rVV10 then relaxed each glass's atoms and volume at 0 K. Springs kept the hot anions from pairing. So fast a quench leaves more disorder than a real glass has, and the composition may really crystallise or unmix. VASP then calculated the cells in r²SCAN+rVV10 at one k-point, without spin. A cell counts as relaxed if no force is over 0.15 eV/Å. A learned potential proposes how the ions follow a strain or a field, and directions in which it slides are pinned. That can leave one cell's modulus a fifth too high. The moduli are Voigt's averages, an upper bound. Neighbours are counted within 1.32 times the cation's usual distance to its three nearest anions, and their means are over the cations. The mean bond length averages each kind of bond's median. The formation energy is from the elements' crystals and molecules, whose runs had their own cutoff and k-meshes, with no correction. The electrons' responses are plain r²SCAN's. The spectrum is of independent electrons on a finer mesh, with the empty bands raised by HSE06's shift. Tauc's line is fitted where α is 30,000 to 200,000 per cm, and no gap is given where it ends well below the cells' lowest transitions. The index is at 633 nm, from ε∞ in a finite field, with that spectrum's dispersion.", "check_against_measurements": {"summary": "Against measurements on dense films and bulk glasses of oxides and oxynitrides, this method's mean error, and its root-mean-square error in a change, were: density 1% low and 5% (45 cases); Young's modulus 18% low and 21% (29 cases); index 1% high and 3% (34 cases); dielectric constant κ 3% low and 37% (76 cases); Tauc gap 13% low and 23% (31 cases, and 1 with no value). Over amorphous materials of all sorts, they were 1% high and 2% for 50 bond lengths, and 1% high and 13% for 53 coordination numbers. No formation energy or thermal conductivity was compared.", "properties": {"density": {"bar": "met", "least_change_taken_as_resolved": "12%"}, "Young's modulus": {"bar": "missed, with an error in a change of 21% (23% among films), against a bar of 11% and 64% for predicting no change", "least_change_taken_as_resolved": "26%"}, "refractive index": {"bar": "missed, with an error in a change of 4.1% among films, against a bar of 3.5% and 19% for predicting no change", "least_change_taken_as_resolved": "7%"}, "dielectric constant κ": {"bar": "missed, with an error in a change of 37% (45% among films), against a bar of 15% and 90% for predicting no change", "least_change_taken_as_resolved": "57%"}, "Tauc gap": {"bar": "missed, with an error in a change of 23%, against a bar of 9% and 39% for predicting no change", "least_change_taken_as_resolved": "26%"}, "mean bond length": {"bar": "missed, with an error in a change of 2.7% among films, against a bar of 2% and 22% for predicting no change", "least_change_taken_as_resolved": "4%"}, "mean coordination number": {"bar": "missed, with an error in a change of 13% (15% among films), against a bar of 10% and 69% for predicting no change", "least_change_taken_as_resolved": "17%"}}}, "density_g_per_cm3": {"mean": 4.111, "standard_error": 0.047, "cells": 6}, "youngs_modulus_gpa": {"mean": 142.065, "standard_error": 2.348, "cells": 6}, "refractive_index": {"mean": 1.85, "standard_error": 0.011, "cells": 4}, "static_dielectric_constant": {"mean": 13.134, "standard_error": 0.737, "cells": 4}, "tauc_gap_ev": {"mean": 5.654, "standard_error": 0.032, "cells": 4}, "mean_coordination": {"mean": 5.228, "standard_error": 0.069, "cells": 6}, "mean_bond_length_angstrom": {"mean": 2.0, "standard_error": 0.007, "cells": 6}, "formation_energy_ev_per_atom": {"mean": -3.438, "standard_error": 0.006, "cells": 6}, "reuss_lower_bound_on_youngs_modulus_gpa": 134.201, "neighbours": {"Al": {"O": {"number": 4.432, "median_distance_angstrom": 1.793}}, "O": {"Al": {"number": 1.758, "median_distance_angstrom": 1.793}, "Y": {"number": 0.842, "median_distance_angstrom": 2.315}, "Zr": {"number": 0.696, "median_distance_angstrom": 2.139}}, "Y": {"O": {"number": 6.739, "median_distance_angstrom": 2.315}}, "Zr": {"O": {"number": 6.4, "median_distance_angstrom": 2.139}}}, "spectrum": {"note": "Near and below the gap it includes the defect states that so fast a quench leaves.", "photon_energy_ev": [4.7, 5.2, 5.7, 6.2, 6.7, 7.2, 7.7, 8.2, 8.7], "epsilon_2": [0.0, 0.0, 0.03, 0.282, 0.911, 1.601, 2.286, 2.788, 3.183]}, "notes_on_the_results": {"remarks": ["HSE06's highest filled and lowest empty levels at Γ, which may be a defect's, lie 5.55, 5.51, 5.55, 5.73 eV apart in the cells. It puts the six levels on each side of the gap 1.18 eV further apart, on average, than r²SCAN does.", "Tauc's line is fitted to the cells' mean r²SCAN spectrum of independent electrons, raised by that much, where α is 30,000 to 200,000 cm⁻¹. α first reaches 10,000 cm⁻¹ at 5.90 eV and 100,000 cm⁻¹ at 6.60 eV.", "The cells' own indices are 1.852, 1.820, 1.852, 1.874, and those cells' mean density is 4.133 g/cm³."]}, "run_times": ["melt and quench on the learned potential PET-MAD-S 1.6 (with VASP's single points, to correct its pressure), 6 runs (98 to 101 atoms): 6,445 to 9,892 s each on 4 vCPUs (AMD EPYC).", "r²SCAN+rVV10 relaxation in VASP, 6 runs (98 to 101 atoms): 182 to 486 s each on 16 vCPUs (AMD EPYC, Intel Xeon).", "r²SCAN response to a field in VASP, 4 runs (98 to 101 atoms): 1,216 to 1,580 s each on 16 vCPUs (AMD EPYC).", "r²SCAN+rVV10 force constants in VASP, 4 runs (98 to 101 atoms): 576 to 770 s each on 16 vCPUs (AMD EPYC).", "r²SCAN+rVV10 elastic constants in VASP, 6 runs (98 to 101 atoms): 532 to 837 s each on 16 vCPUs (AMD EPYC, Intel Xeon).", "HSE06 levels in VASP, 4 runs (98 to 101 atoms): 164 to 246 s each on 16 vCPUs (AMD EPYC).", "r²SCAN optical spectrum in VASP, 4 runs (98 to 101 atoms): 543 to 967 s each on 16 vCPUs (AMD EPYC)."]}